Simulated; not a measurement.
{"formula": "C28H30MnN4O8", "space_group": "P-1", "property": "electric field gradients and quadrupole couplings", "method": {"name": "r²SCAN+rVV10", "program": "dft", "known_error": "In our tests on 74 crystals, none a known magnet or with a U, 83 quadrupole couplings lay typically 10% from the measured ones, but small ones can be far off, and in four salts with nearly degenerate d orbitals Fe's Mössbauer splittings were mostly 1.6 to 3 times too large."}, "notes": ["The gradients are for atoms at rest. Vzz is the tensor's principal value of largest size. A coupling is the size of eQVzz/h, for the isotope's tabulated quadrupole moment Q (Stone, IAEA, INDC(NDS)-0833, 2021). A site's number counts its element's sites in the structure's order.", "The gradients are those of the magnetic state, whose order, uneven filling of the orbitals or slight distortion can give a site a gradient or an asymmetry that the structure's symmetry forbids. Where it makes a site's atoms differ, the largest is given. An NQR line leaves out the hyperfine field of that order, which would split it.", "Our tests had no ²H, and no ¹⁴N in a molecule. Where water or a CH₃, NH₃ or NH₄ group turns, a measured coupling is an average, and can be far smaller.", "The remaining notes are on the crystal's structure and ground state.", "Without a U, the gap in r²SCAN+rVV10 of a compound with moments on an open d shell can be several times too narrow.", "r²SCAN+rVV10 can choose the wrong magnetic order, or give one to a crystal that really has none."], "caution": "The crystal's structure or ground state is in some doubt; see the notes after the results.", "values": {"sites": {"N1": {"Vzz_1e21_V_per_m2": -5.06, "asymmetry": 0.53, "isotope": "14N", "quadrupole_coupling_size_MHz": 2.5, "highest_NQR_line_MHz": 2.21}, "N2": {"Vzz_1e21_V_per_m2": -8.01, "asymmetry": 0.22, "isotope": "14N", "quadrupole_coupling_size_MHz": 3.96, "highest_NQR_line_MHz": 3.19}, "H1": {"Vzz_1e21_V_per_m2": 2.8, "asymmetry": 0.04, "isotope": "2H", "quadrupole_coupling_size_MHz": 0.193, "highest_NQR_line_MHz": 0.147}, "H2": {"Vzz_1e21_V_per_m2": 2.82, "asymmetry": 0.07, "isotope": "2H", "quadrupole_coupling_size_MHz": 0.195, "highest_NQR_line_MHz": 0.15}, "H3": {"Vzz_1e21_V_per_m2": 2.99, "asymmetry": 0.18, "isotope": "2H", "quadrupole_coupling_size_MHz": 0.207, "highest_NQR_line_MHz": 0.164}, "H4": {"Vzz_1e21_V_per_m2": 2.81, "asymmetry": 0.04, "isotope": "2H", "quadrupole_coupling_size_MHz": 0.194, "highest_NQR_line_MHz": 0.148}, "H5": {"Vzz_1e21_V_per_m2": 2.79, "asymmetry": 0.03, "isotope": "2H", "quadrupole_coupling_size_MHz": 0.193, "highest_NQR_line_MHz": 0.146}, "H6": {"Vzz_1e21_V_per_m2": 2.86, "asymmetry": 0.17, "isotope": "2H", "quadrupole_coupling_size_MHz": 0.197, "highest_NQR_line_MHz": 0.157}, "H7": {"Vzz_1e21_V_per_m2": 2.86, "asymmetry": 0.08, "isotope": "2H", "quadrupole_coupling_size_MHz": 0.197, "highest_NQR_line_MHz": 0.152}, "H8": {"Vzz_1e21_V_per_m2": 4.19, "asymmetry": 0.11, "isotope": "2H", "quadrupole_coupling_size_MHz": 0.289, "highest_NQR_line_MHz": 0.225}, "H9": {"Vzz_1e21_V_per_m2": 3.44, "asymmetry": 0.14, "isotope": "2H", "quadrupole_coupling_size_MHz": 0.238, "highest_NQR_line_MHz": 0.186}, "H10": {"Vzz_1e21_V_per_m2": 2.89, "asymmetry": 0.07, "isotope": "2H", "quadrupole_coupling_size_MHz": 0.2, "highest_NQR_line_MHz": 0.153}, "H11": {"Vzz_1e21_V_per_m2": 2.94, "asymmetry": 0.04, "isotope": "2H", "quadrupole_coupling_size_MHz": 0.203, "highest_NQR_line_MHz": 0.154}, "H12": {"Vzz_1e21_V_per_m2": 2.86, "asymmetry": 0.06, "isotope": "2H", "quadrupole_coupling_size_MHz": 0.198, "highest_NQR_line_MHz": 0.151}, "H13": {"Vzz_1e21_V_per_m2": 2.78, "asymmetry": 0.06, "isotope": "2H", "quadrupole_coupling_size_MHz": 0.192, "highest_NQR_line_MHz": 0.147}, "H14": {"Vzz_1e21_V_per_m2": 2.93, "asymmetry": 0.03, "isotope": "2H", "quadrupole_coupling_size_MHz": 0.202, "highest_NQR_line_MHz": 0.154}, "H15": {"Vzz_1e21_V_per_m2": 2.6, "asymmetry": 0.08, "isotope": "2H", "quadrupole_coupling_size_MHz": 0.18, "highest_NQR_line_MHz": 0.138}, "Mn": {"Vzz_1e21_V_per_m2": -2.35, "asymmetry": 0.36, "Vzz_axis": "towards a neighbouring O", "isotope": "55Mn", "quadrupole_coupling_size_MHz": 18.7, "highest_NQR_line_MHz": 5.48}, "C1": {"Vzz_1e21_V_per_m2": 0.65, "asymmetry": 0.65}, "C2": {"Vzz_1e21_V_per_m2": 3.45, "asymmetry": 0.68}, "C3": {"Vzz_1e21_V_per_m2": 3.58, "asymmetry": 0.32}, "C4": {"Vzz_1e21_V_per_m2": 3.56, "asymmetry": 0.27}, "C5": {"Vzz_1e21_V_per_m2": 2.95, "asymmetry": 0.09}, "C6": {"Vzz_1e21_V_per_m2": 3.21, "asymmetry": 0.28}, "C7": {"Vzz_1e21_V_per_m2": 2.8, "asymmetry": 0.11}, "C8": {"Vzz_1e21_V_per_m2": 3.46, "asymmetry": 0.62}, "C9": {"Vzz_1e21_V_per_m2": 2.71, "asymmetry": 0.17}, "C10": {"Vzz_1e21_V_per_m2": 2.54, "asymmetry": 0.35}, "C11": {"Vzz_1e21_V_per_m2": 3.24, "asymmetry": 0.11}, "C12": {"Vzz_1e21_V_per_m2": 3.29, "asymmetry": 0.06}, "C13": {"Vzz_1e21_V_per_m2": 4.29, "asymmetry": 0.15}, "C14": {"Vzz_1e21_V_per_m2": 2.25, "asymmetry": 0.53}, "O1": {"Vzz_1e21_V_per_m2": -13.0, "asymmetry": 0.68, "isotope": "17O", "quadrupole_coupling_size_MHz": 8.03, "highest_NQR_line_MHz": 2.24}, "O2": {"Vzz_1e21_V_per_m2": -14.7, "asymmetry": 0.75, "isotope": "17O", "quadrupole_coupling_size_MHz": 9.08, "highest_NQR_line_MHz": 2.5}, "O3": {"Vzz_1e21_V_per_m2": -13.5, "asymmetry": 0.64, "isotope": "17O", "quadrupole_coupling_size_MHz": 8.34, "highest_NQR_line_MHz": 2.34}, "O4": {"Vzz_1e21_V_per_m2": -13.9, "asymmetry": 0.41, "isotope": "17O", "quadrupole_coupling_size_MHz": 8.57, "highest_NQR_line_MHz": 2.49}}}, "structure": {"cell": {"a": 7.217, "b": 10.172, "c": 10.338, "alpha": 65.85, "beta": 76.7, "gamma": 70.86}, "sites": [["N", "2i", 0.147, 0.5048, 0.124], ["N", "2i", 0.2128, 0.8388, 0.8985], ["H", "2i", -0.0046, 0.2854, 0.4982], ["H", "2i", -0.0016, 0.8575, 0.7867], ["H", "2i", 0.0139, 0.5535, 0.0835], ["H", "2i", 0.0936, 0.0898, 0.5437], ["H", "2i", 0.1793, 0.2144, 0.3804], ["H", "2i", 0.1867, 0.5569, 0.1758], ["H", "2i", 0.1809, 0.4387, 0.5182], ["H", "2i", 0.213, 0.1923, 0.8148], ["H", "2i", 0.2278, 0.2018, 0.9581], ["H", "2i", 0.2134, 0.6761, 0.6732], ["H", "2i", 0.3056, 0.0209, 0.2685], ["H", "2i", 0.4283, 0.9676, 0.6253], ["H", "2i", 0.4468, 0.8096, 0.9992], ["H", "2i", 0.4487, 0.4481, 0.6245], ["H", "2i", 0.4404, 0.4467, 0.2674], ["Mn", "1a", 0, 0, 0], ["C", "2i", 0.1296, 0.1972, 0.4932], ["C", "2i", 0.1501, 0.802, 0.8086], ["C", "2i", 0.2461, 0.7776, 0.2547], ["C", "2i", 0.2667, 0.3942, 0.084], ["C", "2i", 0.2706, 0.7016, 0.7459], ["C", "2i", 0.2867, 0.2023, 0.5625], ["C", "2i", 0.2932, 0.3373, 0.5648], ["C", "2i", 0.3992, 0.776, 0.928], ["C", "2i", 0.4334, 0.0736, 0.6235], ["C", "2i", 0.4077, 0.7849, 0.3187], ["C", "2i", 0.4163, 0.9201, 0.3181], ["C", "2i", 0.4442, 0.3434, 0.6231], ["C", "2i", 0.4637, 0.6345, 0.7783], ["C", "2i", 0.4698, 0.3277, 0.1284], ["O", "2i", 0.1312, 0.9017, 0.1892], ["O", "2i", 0.2108, 0.1364, 0.9163], ["O", "2i", 0.2126, 0.3452, 0.0099], ["O", "2i", 0.2339, 0.6519, 0.2703]], "relaxed_in": "r²SCAN+rVV10", "starting_structure": "a measured one from the Crystallography Open Database"}, "ground_state": {"method": "r²SCAN+rVV10", "program": "dft", "energy_above_hull_meV_per_atom": 147, "magnetic_order": "ferromagnetic", "kind_of_order_is_decided_in_this_method": false}, "notes_on_the_results": {"notes": ["By Löwdin's projections, Mn's d orbitals hold 5.22 electrons, and dxy + dx²−y² − (dxz + dyz)/2 − dz² is −0.01, with z along the axis of Vzz. These counts move charge from anions to cations, so they compare only between sites with like neighbours, and to about 0.03 electron. A positive imbalance makes Vzz more positive, but uneven p orbitals, which aren't counted, often outweigh it.", "The remaining notes are on the crystal's structure and ground state.", "The magnetic order is undecided, since the lowest states are too close to rank with confidence. The spins lie 7.2 Å or more apart and hardly couple, so they would be paramagnetic at all but the lowest temperatures."]}, "run_times": {"this_property": ["r²SCAN+rVV10 single point with electric field gradients (71 atoms, 96 k-points, spin-polarised): 5.2 min on 16 vCPUs (Intel Xeon).", "r²SCAN+rVV10 single point (71 atoms, 96 k-points, spin-polarised): 4.4 min on 16 vCPUs (Intel Xeon).", "Together these used 2.6 vCPU-hours."]}}